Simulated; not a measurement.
{"film": "amorphous In–Si oxide (In:Si = 14:1)", "defect": "a proton", "series": "Protons in whole cells of amorphous oxides, from film to film", "method": "Plane-wave PAW DFT in our DFT code, at the one k-point (¼, ¼, ¼) and at the film's own fixed lattice. r²SCAN found the structures, with the middle of a smooth cutoff at 330 eV in the searches and then at 540 eV. HSE06, DD-PBE0 and HISS are single points at those structures, at 510 eV. DD-PBE0 has 1/ε∞ = 0.252 of exact exchange, by the film's calculated ε∞, and HISS is a double range-separated hybrid. An even number of electrons was relaxed without spin, and then tested for a lower magnetic state in r²SCAN, but not in the hybrids. \"HSE06, relaxed\" has each structure converged again in HSE06. The search alone was at the k-point (½, ½, ½). A site is named by the metals about its O in the perfect film. The proton was relaxed from three starts on every O, and from more on the lower ones, with no anneal of the film. The hydride was relaxed in holes throughout the cell, and again about the lowest. A minimum or a hop wasn't kept if its atoms that move over 0.5 Å are 20 or more, and form a chain across the cell, and so join their own images. A glass can relax for good when it's disturbed. So at low or limiting minima the defect was undone and the film relaxed, and any gain of over 0.05 eV was added back there, and at each minimum that is nearer to that film than to the first. That test can miss a gain, so a low site may still owe some of its depth to one. It can also find a gain that a form hadn't taken, which puts that form too high. At −1, H was also searched throughout the cell as a hydroxyl beside two electrons that metals trap, mostly by drawing two metals together as the O between them made way, or by making room for a lone pair on any Sn, Sb or Ge. That search was at (¼, ¼, ¼), and passed over any form whose undoing left the glass itself lower. Each such form has its own correction for images. It had no hops, so how fast it arises is unknown. The table's energies are r²SCAN single points at 540 eV on the search's structures. An O's lowest minimum may also be one that the search for hops came upon, and the low sites were searched hardest. The cell's lowest were relaxed again at 540 eV. A formation energy has the Fermi level at the same method's conduction edge, with the atoms at rest, counts O from ½O₂ and H from ½H₂, and has Kumagai and Oba's correction for a charge's images, as the mean over the cell's converged structures at that charge. The level is the Fermi level at which the lowest forms that were found at the two charges tie, wherever they lie in the cell. It's counted from that edge, so one in the gap is negative. Lengths, charges and harmonic wavenumbers are r²SCAN's. A metal counts as bonded to O and to H within 2.65 and 2.45 Å for In and 2.15 and 1.95 Å for Si. A bond to O is broken or made if it passes that by 0.15 Å on both sides.", "film's_making": "The film is modelled by 6 cubic and periodic cells of 152 atoms, with no surface and no hydrogen of their own. They're fully oxidised (In at +3, Si at +4), so no cation dopes them, and they have no carriers. A learned potential cooled each from a melt, at 30 K/ps from 1,900 to 700 K, at no pressure. Its cations began mixed at random, and cells so small can't show whether they would separate. 1 more of this film's cells was dropped for beginning to crystallise. r²SCAN relaxed the cells to zero pressure, though a cube keeps a shear stress, mostly of 1 to 2 GPa, and aged them: it put a vacancy (neutral, and +2) or a proton at each O, or a hydride beside each metal atom, relaxed, undid that and relaxed again, and kept forms that were over 0.04 eV lower with no O–O or metal–metal bond. A wider search can still find lower ones. A sputtered or ALD film isn't made so, and its structure may differ.", "known_errors": "The following tests are of the same methods in amorphous In–Ga–Zn oxides, and not in this film. In six cells of different compositions, r²SCAN's search for the proton went on with more starts at every O and about 70% more hops, which lowered the lowest site in one, by 0.06 eV. An anneal by a learned potential, of 32 ps at up to 900 K, then led to a deeper site in two, by 0.12 and 0.18 eV (9 and 15% of the long-range barrier), or in all six, by up to 0.5, if changes that span the cell count. None of those cells was of lowered density. Some of a site's depth in a hybrid may be a gain of the film's that r²SCAN lacks. The remaining tests were of defects at single sites in such films. Forms in five compositions were relaxed again in cells eight times as large, in r²SCAN at the lower cutoff and with no new search. Some bare vacancies then gave their electrons to the band, and fell by 0.4 to 1.5 eV (30% of r²SCAN's gap or more), so the small cell can hold forms that a film wouldn't. They were all three neutral ones whose filled level lay within 0.3 eV of the conduction edge, three of 13 from there to 0.7, and seven of nine at +1 within 0.6, but none of 13 deeper forms. With electrons kept at the defect, 39 levels moved by 0.05 eV (root mean square; 4% of that gap), and 81 formation energies by 0.06, but 20 others, in which more than five atoms move over 0.5 Å, by 0.18 (15%). At the same structures, 16 r²SCAN levels differed in VASP by 0.04 eV, and 40 formation energies by 0.07 (root mean squares; 3 and 5% of the gap). From each method's conduction edge, 29 levels lay on average 0.57 eV higher in r²SCAN than in the RPA with G₀W₀'s edge, and 0.40 higher in HSE06 (19 and 14% of G₀W₀'s gap). DD-PBE0's and HISS's differed from the RPA's by 2 and 5% of it (root mean squares), though their gaps are 17% wider. Those tests were made before the hydroxyl was searched at −1. With about twice the starts its energy stayed within 0.05 eV at 17 of 24 sites, fell at six, by up to 0.3 eV (about 25% of r²SCAN's gap), and rose at one, by 0.4. A site then also starts from the whole cell's other minima, which lowered about one in eight, by a median of 0.3 eV and up to 1.2. Others may be missed by as much. In cells eight times as large, 20 forms with two electrons trapped beside one H were relaxed again too. Five of the nine whose filled level lay over r²SCAN's conduction edge or within 0.3 eV of it gave them to the band, but none of 11 deeper ones. With their electrons kept, their levels moved by 0.05 eV (root mean square; 3% of r²SCAN's gap). With the hydroxyl, 13 r²SCAN levels differed in VASP by 0.02 eV (2% of the gap), and 11 lay on average 0.57 eV over the RPA's, HSE06's 0.36 over, DD-PBE0's 0.04 under and HISS's 0.06 over (19, 12, 1 and 2% of G₀W₀'s gap). The correction for images puts its whole charge at the H, which by a model of two point charges lowers its level by about 0.02 eV.", "lab_check": "Nothing that this method gives for defects in this film has been checked against measurements. Against six measured amorphous oxides with Sn or Mg, HSE06's gaps were on average 31% too narrow, and HISS's and DD-PBE0's 12 and 15% off (root mean squares). What follows is of the same method in oxides of In, Ga and Zn alone. We found no measured thermodynamic level or formation energy of this defect in an amorphous film, so those and their trends with composition are unchecked. r²SCAN and HSE06 make H a shallow donor in crystalline ZnO, In₂O₃ and β-Ga₂O₃, as H or muonium is observed to be, while DD-PBE0 and HISS put its (+1/−1) level 0.3 eV under β-Ga₂O₃'s conduction edge. In dense amorphous InGaZnO₄ each method makes the lowest H⁺ stabler than the lowest H⁻ up to the conduction edge, in all eight cells, and in HSE06 no neutral atom was stable at any of 58 sites, as measured carriers and muons imply. A hydroxyl beside two trapped electrons, which was searched after that check, is stabler than the cell's lowest H⁺ at the edge in one of them in DD-PBE0 and HISS, and in none in r²SCAN or HSE06. With no bar set, H⁻'s filled level there (at the 50 or so sites where it stood out from the valence band) was on average 27% shallower in HSE06 than a measured state that grows with H but may be OH's, and 3 to 6% deeper in HISS and DD-PBE0. Five of hydrogen's harmonic wavenumbers in crystalline ZnO and In₂O₃ were 5.3% from measured ones in r²SCAN (root mean square, with the stretches' anharmonicity taken out), which just misses our bar of 5%. HSE06's gap of amorphous InGaZnO₄ is 21% under measured ones, and DD-PBE0's and HISS's are 8 to 9% over.", "cell": {"name": "cell 5", "atoms": "In56 Si4 O92", "side_Å": 12.67, "film's_density_g/cm³": 6.66, "defects_per_cm³": "5e+20"}, "table_in_r²SCAN": {"columns": "the O and its metals; and at its lowest minimum, H's distances to that O and to the next in Å, the furthest move of an atom of the film in Å, and the energy. Energies are in eV, over the table's lowest.", "rows": ["60 In4 1.048 1.39 0.4 1.09", "61 In3 0.975 1.81 1.3 0.67", "62 In3Si 1.019 1.57 0.4 1.18", "63 In4 0.998 1.74 0.4 1.27", "64 In4 1.006 1.75 0.7 0.84", "65 In3Si 1.043 1.50 0.4 1.68", "66 In4 0.988 1.74 1.1 0.54", "67 In4 1.017 1.55 0.5 0.73", "68 In4 1.019 1.54 0.3 1.29", "69 In3 0.989 1.79 0.7 0.13", "70 In3 1.004 1.72 0.4 0.42", "71 In3Si 1.013 1.67 0.6 1.78", "72 In4 0.971 2.29 1.7 0.84", "73 In2Si 1.062 1.42 1.2 1.23", "74 In4 0.979 2.22 0.5 1.39", "75 In4 0.970 2.40 0.7 1.36", "76 In4 1.055 1.40 0.7 1.27", "77 In3 0.980 2.08 0.3 0.87", "78 In4 0.993 1.71 0.5 1.12", "80 In4 0.982 1.89 0.5 1.18", "81 In4 0.984 1.98 1.5 0.70", "82 In3 0.974 2.49 0.3 0.94", "83 In4 0.983 1.99 0.4 1.11", "85 In4 0.985 1.94 0.5 1.17", "86 In4 0.999 1.70 0.4 1.37", "87 In3Si 0.987 2.21 0.6 1.52", "88 In3 0.978 1.84 0.2 0.78", "89 In3 0.986 2.07 0.7 0.69", "90 In4 1.045 1.43 0.5 1.74", "91 In4 0.977 1.85 0.7 0.90", "92 In4 1.046 1.42 0.7 2.09", "93 In2Si 1.019 1.56 0.9 0.83", "94 In4 0.995 1.74 1.3 0.88", "95 In4 0.997 1.73 0.5 0.69", "96 In4 0.995 1.71 0.6 0.92", "97 In4 0.994 1.80 0.4 1.31", "98 In4 1.006 1.66 0.9 0.89", "99 In3 0.977 2.31 0.4 0.92", "100 In3 0.970 2.16 0.2 0.69", "101 In3 1.005 1.68 0.7 0.43", "102 In4 1.005 1.64 0.7 1.05", "103 In4 0.971 2.20 0.7 1.29", "104 In4 1.012 1.64 1.0 1.05", "105 In4 0.982 1.75 0.8 0.29", "106 In4 0.975 2.16 0.6 0.84", "107 In4 0.971 2.38 0.7 1.09", "108 In3 1.015 1.55 0.5 0.49", "109 In3 0.989 1.73 0.7 0.46", "110 In3 1.003 1.66 0.3 0.88", "111 In2Si 0.972 1.92 0.9 0.06", "112 In4 1.081 1.36 0.4 0.90", "113 In3 0.984 1.95 0.3 0.78", "114 In3 0.990 1.79 0.4 0.75", "115 In4 0.975 2.47 0.8 0.87", "116 In3 0.981 2.04 0.4 0.85", "117 In3 0.980 2.06 0.3 0.81", "118 In4 0.978 2.01 0.8 1.04", "119 In3 1.052 1.43 0.2 0.01", "120 In3 1.057 1.41 0.2 0.00", "121 In3 1.002 1.79 0.3 0.48", "122 In3 0.989 1.91 0.2 1.16", "123 In5 1.048 1.43 1.0 0.91", "124 In2Si 0.973 2.19 0.3 1.28", "125 In4 0.979 1.80 0.4 1.73", "126 In4 1.013 1.62 0.7 1.17", "127 In4 1.033 1.51 0.5 1.00", "129 In3 0.978 1.85 0.7 0.70", "131 In4 0.998 1.71 0.4 0.85", "132 InSi 1.006 1.67 0.3 0.63", "133 In4 1.009 1.62 0.7 0.87", "134 In3 0.980 1.89 0.4 0.55", "135 In3 0.984 1.87 0.5 1.40", "136 In4 1.006 1.56 1.1 1.06", "137 In2Si 0.981 1.76 0.6 0.26", "138 In4 0.978 1.95 0.3 1.16", "139 In2Si 1.012 1.59 0.4 1.26", "140 In3 0.969 2.46 0.2 0.80", "141 In4 0.988 1.83 0.5 0.96", "142 In3 0.998 1.65 0.4 0.89", "143 In2Si 0.984 1.93 0.3 2.16", "144 In4 0.979 2.03 0.8 0.87", "145 In3 0.968 2.16 0.2 0.98", "146 In4 0.982 2.05 0.8 1.99", "147 In3 0.983 1.78 0.2 0.96", "148 In2Si 1.030 1.50 0.4 1.30", "149 In4 0.980 2.10 0.7 1.70", "150 In4 0.981 1.89 1.4 0.94", "151 In2Si 1.030 1.60 0.4 1.50"], "mean_eV": 0.98, "standard_deviation_eV": 0.43, "mean_by_metals_eV": {"In3": "0.70 at 28 sites", "In4": "1.10 at 45 sites", "In2Si": "1.10 at 9 sites", "In3Si": "1.54 at 4 sites"}}, "O_on_which_no_minimum_was_kept": {"In2Si": 3, "In4": 1}, "cell's_gap_eV": {"r²SCAN": 1.08, "HSE06": 2.08, "DD-PBE0": 2.79, "HISS": 3.02, "HSE06, relaxed": 2.14}, "lowest_at_charge_+1": [{"site": "O 120 (In3)", "its_metals_in_the_perfect_film_(and_how_many_O_each_has)": "In at 2.06 Å (5 O), In at 2.07 Å (6 O), In at 2.11 Å (5 O)", "hydrogen_is": "a hydroxyl", "hydrogen": [{"nearest_O_Å": 1.057, "next_O_Å": 1.41, "between_those_O_Å": 2.46, "nearest_O's_metals": "In at 2.18 Å (5 O), In at 2.18 Å (6 O), In at 2.27 Å (5 O)", "Bader_charge_e": 0.64}], "H's_wavenumbers_cm⁻¹": [2042, 1311, 1220], "film's_change": {"furthest_move": "O by 0.21 Å"}, "atoms_within_3.5_Å_xyz": "H 0.00 0.00 0.00; O -0.52 0.92 0.02; O 0.45 -1.33 0.06; In -1.65 0.69 1.86; In -1.34 -2.24 -0.76; In -2.31 0.84 -1.21; In 1.07 2.50 -0.40; O -0.49 -0.90 2.75; O 1.52 1.43 -2.11; O -2.59 -1.30 0.70; In 1.87 -2.07 -1.19; O -1.84 -0.81 -2.40; In 0.50 -2.54 1.88; O 1.47 2.63 1.62; O 1.12 -1.19 -3.05", "formation_energy_eV": {"r²SCAN": -1.79, "HSE06": -1.66, "DD-PBE0": -1.35, "HISS": -1.31, "HSE06, relaxed": -1.62}}, {"site": "O 119 (In3)", "its_metals_in_the_perfect_film_(and_how_many_O_each_has)": "In at 2.00 Å (6 O), In at 2.12 Å (6 O), In at 2.12 Å (6 O)", "hydrogen_is": "a hydroxyl", "hydrogen": [{"nearest_O_Å": 1.05, "next_O_Å": 1.43, "between_those_O_Å": 2.46, "nearest_O's_metals": "In at 2.06 Å (6 O), In at 2.22 Å (6 O), In at 2.25 Å (6 O)", "Bader_charge_e": 0.64}], "H's_wavenumbers_cm⁻¹": [2164, 1233, 1142], "film's_change": {"furthest_move": "O by 0.20 Å"}, "atoms_within_3.5_Å_xyz": "H 0.00 0.00 0.00; O 0.28 -1.01 0.00; O -0.70 1.25 -0.02; In -1.57 -1.93 -0.82; In -1.80 1.03 1.79; In 1.70 -1.78 -1.28; O -0.66 -0.59 2.69; In 0.83 2.76 -0.45; In 0.31 -2.25 1.88; In -2.44 1.19 -1.25; O -2.78 -1.00 0.65; O 1.33 1.73 -2.18; O -2.01 -0.49 -2.45; O 0.95 -0.89 -3.10", "formation_energy_eV": {"r²SCAN": -1.79, "HSE06": -1.66, "DD-PBE0": -1.35, "HISS": -1.33, "HSE06, relaxed": -1.61}}, {"site": "O 111 (In2Si)", "its_metals_in_the_perfect_film_(and_how_many_O_each_has)": "Si at 1.88 Å (5 O), In at 2.04 Å (5 O), In at 2.14 Å (6 O)", "hydrogen_is": "a hydroxyl", "hydrogen": [{"nearest_O_Å": 0.971, "next_O_Å": 1.92, "between_those_O_Å": 2.55, "nearest_O's_metals": "In at 2.05 Å (5 O), In at 2.08 Å (6 O)", "Bader_charge_e": 0.6}], "H's_wavenumbers_cm⁻¹": [3621, 940, 712], "film's_change": {"furthest_move": "O by 0.95 Å", "move_over_0.5_Å": "1 O", "bonds_broken": "1 Si–O"}, "atoms_within_3.5_Å_xyz": "H 0.00 0.00 0.00; O -0.08 -0.88 0.39; O 1.38 1.19 0.59; In 1.11 -0.52 2.03; In -2.07 -1.48 0.21; O -2.00 -0.35 -1.61; In 2.54 1.03 -1.09; O 1.28 0.16 -2.69; In -0.58 -0.99 -2.86; O -0.65 -2.99 -1.17; O -3.11 0.11 1.08; In 0.95 3.18 0.76; O 1.99 -2.58 -1.23", "formation_energy_eV": {"r²SCAN": -1.74, "HSE06": -1.68, "DD-PBE0": -1.37, "HISS": -1.51, "HSE06, relaxed": -1.63}}, {"site": "O 120 (In3)", "its_metals_in_the_perfect_film_(and_how_many_O_each_has)": "In at 2.06 Å (5 O), In at 2.07 Å (6 O), In at 2.11 Å (5 O)", "hydrogen_is": "a hydroxyl", "hydrogen": [{"nearest_O_Å": 1.091, "next_O_Å": 1.33, "between_those_O_Å": 2.41, "nearest_O's_metals": "In at 2.16 Å (6 O), In at 2.17 Å (6 O), In at 2.23 Å (5 O)", "Bader_charge_e": 0.64}], "H's_wavenumbers_cm⁻¹": [1606, 1310, 1248], "film's_change": {"furthest_move": "In by 0.70 Å", "move_over_0.5_Å": "1 In", "bonds_broken": "2 In–O", "bonds_made": "2 In–O"}, "atoms_within_3.5_Å_xyz": "H 0.00 0.00 0.00; O -0.45 0.99 0.07; O 0.31 -1.29 -0.04; In -1.86 0.64 1.69; In -1.54 -2.07 -0.90; In -1.95 1.40 -1.42; In 1.02 2.56 -0.49; O -0.68 -0.91 2.63; In 1.69 -2.04 -1.33; O 1.33 1.49 -2.24; O -1.90 -0.51 -2.37; In 0.30 -2.54 1.75; O -2.77 -1.27 0.66", "formation_energy_eV": {"r²SCAN": -1.73, "HSE06": -1.52, "DD-PBE0": -1.21, "HISS": -1.1, "HSE06, relaxed": -1.49}}], "lowest_H⁻_at_charge_−1,_from_144_starts": [{"hydrogen_is": "H on metal", "hydrogen": [{"nearest_O_Å": 2.569, "its_metals": "In at 1.91 Å (5 O), In at 1.96 Å (5 O)", "Bader_charge_e": -0.45}], "H's_wavenumbers_cm⁻¹": [1446, 740, 617], "film's_change": {"furthest_move": "O by 0.42 Å", "bonds_made": "1 In–O"}, "atoms_within_3.5_Å_xyz": "H 0.00 0.00 0.00; In -1.15 0.56 -1.42; In 1.21 -0.66 1.40; O -0.76 -0.47 2.41; O -0.13 -1.53 -2.06; O -0.38 2.48 -0.97; O 2.45 1.00 0.57; O 1.41 -2.35 0.07; O -2.69 0.89 0.12; In 1.21 2.76 0.26; In -0.65 -3.05 -0.63; In -2.85 -0.64 1.54; O 0.42 2.61 2.24", "formation_energy_eV": {"r²SCAN": 1.41, "HSE06": 1.28, "DD-PBE0": 0.96, "HISS": 0.85, "HSE06, relaxed": 1.24}}, {"hydrogen_is": "H on metal", "hydrogen": [{"nearest_O_Å": 2.577, "its_metals": "In at 1.93 Å (5 O), In at 2.09 Å (5 O)", "Bader_charge_e": -0.44}], "H's_wavenumbers_cm⁻¹": [1092, 849, 693], "film's_change": {"furthest_move": "O by 0.52 Å", "move_over_0.5_Å": "1 O"}, "atoms_within_3.5_Å_xyz": "H 0.00 0.00 0.00; In 0.17 -0.54 -1.85; In -0.12 1.86 0.95; O 1.29 2.16 -0.55; O -1.93 -1.08 1.52; O -1.85 0.00 -2.03; O 1.88 -1.82 -1.42; O 2.81 -0.31 1.02; In 1.55 -1.83 2.03; O -1.74 2.65 -0.19; O 1.22 1.09 -2.79; O 0.08 -3.09 1.02; O 0.49 -0.48 3.19; In -1.85 -2.73 0.24; O 1.69 1.85 2.23; O -1.66 1.74 2.40; O -0.74 -2.98 -1.56", "formation_energy_eV": {"r²SCAN": 1.49, "HSE06": 1.41, "DD-PBE0": 1.09, "HISS": 0.99, "HSE06, relaxed": 1.37}}], "level_(+1/−1)_with_H⁻_alone_at_−1,_from_the_conduction_edge_eV": {"r²SCAN": 1.6, "HSE06": 1.48, "DD-PBE0": 1.17, "HISS": 1.18, "HSE06, relaxed": 1.43}, "methods_agree_on_its_sign": true, "lowest_hydroxyls_beside_two_trapped_electrons_at_charge_−1,_from_288_starts": [{"hydrogen_is": "a hydroxyl", "hydrogen": [{"nearest_O_Å": 1.025, "next_O_Å": 1.55, "between_those_O_Å": 2.56, "nearest_O's_metals": "In at 2.19 Å (5 O), In at 2.26 Å (6 O), In at 2.40 Å (5 O)", "Bader_charge_e": 0.61}], "trapped_electrons": {"of_the_highest_filled_level": "In with 4 O has 18% (and gains 0.54 e), In with 4 O has 18% (and gains 0.56 e)", "closest_of_those_metals": "In–In at 2.80 Å, against 3.44 in the perfect film"}, "H's_wavenumbers_cm⁻¹": [2563, 1214, 1112], "film's_change": {"furthest_move": "O by 2.55 Å", "move_over_0.5_Å": "14 O and 2 In", "bonds_broken": "10 In–O and 1 Si–O", "bonds_made": "12 In–O"}, "atoms_within_3.5_Å_xyz": "H 0.00 0.00 0.00; O 0.27 0.40 0.90; O -0.43 -0.83 -1.23; In -0.43 -1.33 2.19; In -2.50 -0.02 -0.84; In -0.85 2.23 1.34; In 2.55 -0.36 0.97; In 0.53 0.43 -2.77; O -2.58 1.24 0.75; O 0.50 -2.80 1.07; O -2.41 -1.61 1.05; In -0.27 -2.94 -0.88; O 1.67 -0.62 2.91", "formation_energy_eV": {"r²SCAN": 0.48, "HSE06": 0.47, "DD-PBE0": 0.16, "HISS": 0.3, "HSE06, relaxed": 0.44}, "notes": ["Here, in r²SCAN, the highest filled level lies over the conduction edge or within 0.3 eV of it, so in a larger cell the band may take its electrons.", "The film doesn't go back once this form is undone, but in r²SCAN stays 1.06 eV over where it began, which could hide a gain of its own."]}, {"hydrogen_is": "a hydroxyl", "hydrogen": [{"nearest_O_Å": 1.044, "next_O_Å": 1.43, "between_those_O_Å": 2.45, "nearest_O's_metals": "In at 2.17 Å (6 O), In at 2.17 Å (5 O), In at 2.29 Å (5 O)", "Bader_charge_e": 0.64}], "trapped_electrons": {"of_the_highest_filled_level": "In with 4 O has 23% (and gains 0.73 e), In with 5 O has 10% (and gains 0.30 e)", "closest_of_those_metals": "In–In at 2.88 Å, against 3.12 in the perfect film"}, "H's_wavenumbers_cm⁻¹": [2255, 1233, 1210], "film's_change": {"furthest_move": "O by 2.44 Å", "move_over_0.5_Å": "7 O, 1 Si and 3 In", "bonds_broken": "9 In–O and 1 Si–O", "bonds_made": "6 In–O and 1 Si–O"}, "atoms_within_3.5_Å_xyz": "H 0.00 0.00 0.00; O -0.41 0.96 0.08; O 0.26 -1.40 -0.03; In -1.75 0.62 1.75; In -1.87 1.22 -1.51; In 1.18 2.57 -0.26; In 1.84 -1.92 -1.16; In -1.63 -2.26 -0.86; O -0.48 -0.80 2.78; O 1.49 1.54 -2.00; O -2.67 -1.31 0.83; In 0.30 -2.50 1.85; O -2.13 -0.77 -2.32; O -3.11 1.43 0.32; O 1.05 -1.27 -3.04", "formation_energy_eV": {"r²SCAN": 0.82, "HSE06": 0.5, "DD-PBE0": 0.19, "HISS": 0.16, "HSE06, relaxed": 0.43}, "notes": ["Here, in r²SCAN, the highest filled level lies over the conduction edge or within 0.3 eV of it, so in a larger cell the band may take its electrons.", "The film doesn't go back once this form is undone, but in r²SCAN stays 1.17 eV over where it began, which could hide a gain of its own."]}], "that_level_with_the_lower_of_H⁻_and_a_hydroxyl_beside_two_trapped_electrons_eV": {"r²SCAN": 1.14, "HSE06": 1.07, "DD-PBE0": 0.77, "HISS": 0.83, "HSE06, relaxed": 1.03}, "methods_agree_on_that_one's_sign": true, "note_on_it": "In r²SCAN it rests on a shallow trap, whose electrons the band may take in a larger cell.", "notes": ["The defect was undone at 72 minima of charge +1, and the film gained under 0.05 eV at each."], "run_times": ["rough r²SCAN relaxations of a search, in our DFT code, 151 runs (152 to 153 atoms): 132 to 2,887 s each on 4 vCPUs (AMD EPYC, Intel Xeon).", "r²SCAN single points at the search's sites, with the search for lower states, in our DFT code, 4 runs (153 atoms): 62 to 123 s each on one H100.", "r²SCAN relaxation and single point, in our DFT code, 13 runs (152 to 153 atoms): 146 to 576 s each on 8 vCPUs (AMD EPYC, Intel Xeon).", "single points in HSE06, DD-PBE0, HISS, with the search for lower states, in our DFT code, 22 runs (153 atoms): 38 to 78 s each on one H100.", "HSE06 relaxation and single point, in our DFT code, 10 runs (153 atoms): 21 to 36 s each on one H100.", "single points in HSE06, DD-PBE0, HISS, with the search for lower states, in our DFT code (152 atoms): 701 s on 16 vCPUs (AMD EPYC).", "HSE06 relaxation and single point, in our DFT code (152 atoms): 442 s on 16 vCPUs (AMD EPYC).", "single points in r²SCAN, HSE06, DD-PBE0, HISS, with the search for lower states, in our DFT code (152 atoms): 107 s on one H100.", "single points in HSE06, with the search for lower states, in our DFT code (152 atoms): 35 s on one H100.", "the whole cell's rough r²SCAN force constants, by finite differences, in our DFT code, 18 runs (153 atoms): 99 to 137 s each on one H100.", "r²SCAN saddle search and single point, in our DFT code, 12 runs (153 atoms): 157 to 729 s each on 8 vCPUs (AMD EPYC, Intel Xeon).", "HSE06 saddle search and single point, in our DFT code, 11 runs (153 atoms): 26 to 46 s each on one H100.", "the molecule H₂ in each method, in our DFT code (2 atoms): 55 s on one H200.", "r²SCAN force constants by finite differences, in our DFT code, 10 runs (153 atoms): 216 to 1,118 s each on 8 vCPUs (AMD EPYC, Intel Xeon)."]}